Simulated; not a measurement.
{"formula": "Sr2Cu2ZrS5", "space_group": "C2/m", "property": "surface energy and band edges", "of": {"face": "(3 1 -1)", "termination": "Cu, with SrS at 0.59 Å beneath it as cut"}, "method": {"name": "r²SCAN on a slab, with HSE06 for the band edges that are marked so", "program": "dft", "known_error": "In our tests on ten faces, ionisation energies were on average 0.4 eV off in HSE06 and 0.8 in r²SCAN, and up to 1.1 and 1.7 too low (MgO), and seven faces' affinities 0.3 and 0.4 eV off on average, and up to 0.9 and 1.2; the surface energy is untested."}, "notes": ["The cut breaks 8.4 Sr–S (2.93 to 3.27 Å), 2.8 Cu–S (2.30 Å) and 2.8 Zr–S (2.64 Å) bonds per nm², besides 2.8 Cu–Zr (3.11 Å) contacts, for the two new faces together.", "The slab is bare and stoichiometric. A learned potential (PET-OMat) chose its cut and starting positions, from which r²SCAN relaxed it, with its middle held. A reconstruction may have been missed.", "The remaining notes are on the crystal's structure and ground state.", "r²SCAN puts Cu's and Ag's filled d levels too high, so such a compound's gap is typically 0.6 to 1.1 eV too narrow, and can close."], "values": {"surface_energy_J_per_m2": 0.46, "ionisation_energy_eV": 3.95, "electron_affinity_eV": 3.66, "ionisation_energy_hse06_eV": 4.48, "electron_affinity_hse06_eV": 3.57, "gap_at_face_eV": 0.29, "tensile_surface_stress_averaged_over_directions_N_per_m": 0.7, "outer_atoms_move_out_from_slab_middle_A": {"Cu": -0.58}}, "structure": {"cell": {"a": 13.078, "b": 3.877, "c": 9.118, "beta": 116.47}, "sites": [["Sr", "4i", 0.1741, 0, 0.7021], ["Cu", "4i", 0.4444, 0, 0.7079], ["Zr", "2a", 0, 0, 0], ["S", "2d", 0, 0.5, 0.5], ["S", "4i", 0.1536, 0, 0.3011], ["S", "4i", 0.385, 0, 0.057]], "relaxed_in": "r²SCAN", "starting_structure": "a calculated one, made by putting other elements into a structure from the Materials Project or the Crystallography Open Database and relaxing it with the learned potential PET-OMat", "slab": {"atoms": 60, "thickness_A": 17.4, "surface_cell": {"a": 8.75, "b": 8.75, "gamma": 69.0}}}, "ground_state": {"method": "r²SCAN", "program": "dft", "energy_above_hull_meV_per_atom": 0, "magnetic_order": "none"}, "run_times": {"this_property": ["The learned potential PET-OMat, first guess at the structure, which DFT may not use (10 atoms): 11 s on 4 vCPUs (AMD EPYC).", "The learned potential PET-OMat, screening and relaxations of candidate slabs, 3 runs (at most 128 atoms): from 59 s (1 face) to 4.6 min (15 faces) on 16 vCPUs (AMD EPYC), summing to 7.1 min.", "r²SCAN relaxation in a fixed cell, 7 runs (cell with vacuum): from 22 s (30 atoms, 12 k-points, 5 steps) to 96 s (90 atoms, 12 k-points, 5 steps) on 16 vCPUs (AMD EPYC), summing to 5.9 min.", "r²SCAN single point, 9 runs: from 11 s (40 atoms, 4 k-points, cell with vacuum) to 2.0 min (90 atoms, 30 k-points, cell with vacuum) on 16 vCPUs (AMD EPYC), summing to 6.4 min.", "r²SCAN single point, 4 runs: from 14 s (10 atoms, 192 k-points) to 39 s (30 atoms, 10 k-points, cell with vacuum) on 4 vCPUs (AMD EPYC), summing to 1.7 min.", "r²SCAN single point with band energies, 3 runs (cell with vacuum): from 58 s (50 atoms, 24 k-points, bands at 21 k-points) to 3.6 min (90 atoms, 30 k-points, bands at 14 k-points) on 16 vCPUs (AMD EPYC), summing to 6.1 min.", "r²SCAN single point with band energies, 2 runs (10 atoms, bands at 1 k-point): 11 s (81 k-points) and 13 s (108 k-points) on 4 vCPUs (AMD EPYC).", "HSE06 single point with band energies (10 atoms, 81 k-points, bands at 3 k-points): 17 s on 16 vCPUs (AMD EPYC).", "HSE06 single point (10 atoms, 81 k-points): 57 s on 16 vCPUs (AMD EPYC).", "HSE06 single point, 3 runs (cell with vacuum): from 75 s (40 atoms, 4 k-points) to 3.7 min (60 atoms, 6 k-points) on 16 vCPUs (AMD EPYC), summing to 6.5 min.", "Together these used 9.0 vCPU-hours.", "These runs were for 3 cuts of its faces together."]}}